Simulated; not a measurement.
{"formula": "Sm3CBr5", "space_group": "P-1", "property": "refractive index and optical absorption", "method": {"name": "r²SCAN+rVV10 by independent particles, moved to HSE06's gap, without excitons, local fields, phonons or spin–orbit coupling", "program": "our DFT code", "known_error": "We have no test with 4f electrons held in the core, and in our tests on 54 other crystals with direct gaps over 1.2 eV, it missed the refractive index measured below the gap by 3% on average."}, "notes": ["Local fields, which are strong in a molecule or a molecular ion, would lower the index most along its bonds, and can halve the birefringence. The 4f electrons of Sm are held in the core, so every transition from or to them is missing, and the real crystal can absorb light below these onsets.", "The onsets share the error of HSE06's gap. In our tests on six semiconductors with 4f electrons in the core, HSE06's gap was narrower than the measured one, mostly an edge of absorption, by 0.35 eV on average and by up to 0.6.", "Coordinates of k are in the reciprocal axes of the conventional cell.", "The remaining notes are on the crystal's structure and ground state.", "Sm is calculated as trivalent, with its 4f electrons held in the core, so their moment and levels are left out. Its PAW file is pslibrary's, regenerated with an added f projector that was set by agreement with VASP.", "Sm's empty 4f level may really lie below the conduction band, and narrow the gap. Sm is really divalent in salts such as its diiodide, but is held trivalent here. So this crystal may really lie above a mixture that holds Sm²⁺."], "caution": "The crystal's structure or ground state is in some doubt; see the notes after the results.", "structure": {"cell": {"a": 7.39, "b": 8.852, "c": 8.939, "alpha": 107.93, "beta": 97.39, "gamma": 105.7}, "sites": [["Sm", "2i", 0.0252, 0.2166, 0.4168], ["Sm", "2i", 0.1107, 0.5414, 0.2655], ["Sm", "2i", 0.3981, 0.6548, 0.7015], ["C", "2i", 0.0956, 0.5343, 0.5463], ["Br", "2i", 0.0937, 0.8737, 0.318], ["Br", "2i", 0.1721, 0.2228, 0.1328], ["Br", "2i", 0.262, 0.5867, 0.9696], ["Br", "2i", 0.3585, 0.9767, 0.7829], ["Br", "2i", 0.4544, 0.313, 0.5895]], "relaxed_in": "r²SCAN+rVV10", "starting_structure": "a guess, made by putting other elements into another crystal's structure, and relaxing or resizing it with learned potentials"}, "values": {"refractive_index_at_long_wavelengths": 2.54, "electronic_permittivity": 6.47, "refractive_index_at_589_nm": 2.77, "refractive_index_at_589_nm_by_polarisation": {"at 3° from b": 1.97, "nearly perpendicular to the bc plane": 2.6, "at 22° from c": 3.72}, "birefringence_at_long_wavelengths": 0.143, "birefringence_at_589_nm": 1.752, "abbe_number": null, "onset_of_direct_absorption_at_1_per_μm_eV": 1.09, "onset_above_band_gap_eV": 0.22, "onset_of_direct_absorption_at_10_per_μm_eV": 1.85, "direct_absorption_at_589_nm_per_μm": 20, "efficiency_of_an_ideal_solar_cell_0.5_μm_thick_by_direct_absorption_percent": 23.6}, "ground_state": {"method": "r²SCAN+rVV10", "program": "our DFT code", "energy_above_hull_meV_per_atom": 0, "magnetic_order_without_4f_moments": "none"}, "notes_on_the_results": {"notes": ["Every transition is moved up by 0.32 eV, which makes the least direct gap 0.93 eV, as in HSE06. The band gap in HSE06 is 0.87 eV, and without phonons nothing is absorbed between the two.", "The transition across r²SCAN+rVV10's least direct gap, at the zone-boundary point k = (0.5, −0.5, 0), is weak: its Kane energy 2|p|²/m is 0.06 eV, as a mean over polarisations. No transition at that point up to 3.0 eV higher has a mean Kane energy of 1 eV.", "Some polarisation reaches 1 per μm at 0.97 eV, and at 1.35 eV all of them do, a spread of 0.38 eV. The first polarisation lies at 48° from c and the last at 10° from b, 65° apart.", "Up to 8 eV, the mean ε₂, smoothed by 0.1 eV, has peaks of 5.5 at 2.0 eV, 4.2 at 2.6 eV and 5.9 at 3.3 eV.", "Light of 589 nm lies above the direct gap, so the index there is the real part of a complex one, which we haven't tested and which can change fast with the wavelength. The mean index doesn't rise from 656 nm to 486, where it is 3.37 and 2.57, so it has no Abbe number.", "Sunlight (AM1.5G) offers 52.1 mA/cm² above the band gap of 0.87 eV, of which a film 500 nm thick on a mirror, with no reflection at its front, absorbs 44.1 by direct transitions. With only the radiative loss of a perfect absorber with that gap, a film's efficiency would be 23.6%.", "The remaining notes are on the crystal's structure and ground state.", "Learned potentials relaxed some other structures of this formula and put them higher, and DFT didn't calculate them, so one may still be lower.", "At its size, the gap in r²SCAN+rVV10 is typically 20 to 40% too narrow, by our tests, and can be under half the real one."]}, "run_times": {"this_property": ["Our DFT code, HSE06 single point with band energies (18 atoms, 3×3×3 k-mesh, bands at 8 k-points): 5.3 min on 32 vCPUs (Intel Xeon).", "Our DFT code, r²SCAN+rVV10 single point with independent-particle optics (18 atoms, 80 k-points, 194 bands, k·p interpolation between the k-points): 88 s on 16 vCPUs (Intel Xeon).", "Our DFT code, r²SCAN+rVV10 single point with independent-particle optics (18 atoms, 80 k-points, 1 k-point for the optics, 59 empty bands): 49 s on 16 vCPUs (Intel Xeon).", "Together these used 3.4 vCPU-hours."]}}